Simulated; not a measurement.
{"formula": "CrFe2Rh3", "space_group": "Cmmm", "property": "magnetic ground state among collinear orders", "method": {"name": "r²SCAN", "program": "dft", "known_error": "On metals of V to Ni other than oxides and halides in our tests, it told rightly whether a magnet has a net moment or is an antiferromagnet in 82 of 96, made strong magnets' net moments 14% too large on average, and gave moments to 13 of 22 that have no magnetic order. Its competing phases and elements may have used any of our builds. Put on one zero, their energies agreed within 0.13 meV per atom in nine of ten, but about one magnetic run in fifty ended in another state."}, "notes": ["The moments are spins alone, and a site's is that within a sphere whose radius is about 0.4 of its atom's shortest bond.", "A label such as Fe1 counts that element's sites, in the structure's order.", "Moments that are too large can reverse the polarisation's sign, as they do in iron.", "r²SCAN puts the magnetic metals Cr, Fe and Co too low in energy beside many of their compounds, so one that has been made can seem unstable, most of all where that element is among its competing phases.", "In our tests r²SCAN made most magnetic metals' net moments too large, a few by over half. A weak moment can be several times too large, and even a large one may not be real."], "caution": "Some of these results are doubtful; see the notes after them.", "structure": {"cell": {"a": 4.238, "b": 12.732, "c": 6.054}, "sites": [["Cr", "4i", 0, 0.3315, 0], ["Fe", "2a", 0, 0, 0], ["Fe", "2d", 0, 0, 0.5], ["Fe", "4j", 0, 0.3332, 0.5], ["Rh", "4l", 0, 0.5, 0.2553], ["Rh", "8n", 0, 0.1642, 0.2606]], "relaxed_in": "r²SCAN", "starting_structure": "a calculated one from the Alexandria database"}, "values": {"magnetic_order": "ferrimagnetic", "kind_of_order_is_decided_in_this_method": true, "net_moment_μB_per_formula_unit": 9.07, "magnetisation_T": 1.29, "site_moments_μB": {"Cr": [3.03, -3.18], "Fe1": 3.45, "Fe2": 3.45, "Fe3": [3.44, 3.4], "Rh1": 0.9, "Rh2": 0.83}, "spin_polarisation_at_fermi_level_percent": -15, "list_of_orders": [{"order": "the ground state's order (spins opposed in all of the Cr–Cr pairs at 2.99 Å, half of the Cr–Fe3 pairs at 3.01 Å and none of the Fe1–Fe2 pairs at 3.01 Å)", "energy_meV_per_magnetic_atom": -6.2}, {"order": "parallel spins", "energy_meV_per_magnetic_atom": 0}, {"order": "Cr opposed to Fe (spins opposed in none of the Cr–Cr pairs at 2.99 Å, all of the Cr–Fe3 pairs at 3.01 Å and none of the Fe1–Fe2 pairs at 3.01 Å)", "energy_meV_per_magnetic_atom": 22}]}, "ground_state": {"method": "r²SCAN", "program": "dft", "energy_above_hull_meV_per_atom": 45}, "notes_on_the_results": {"notes": ["By their coarse meshes of k-points, the list's energies can be several meV off.", "The polarisation is averaged over about 0.1 eV, and is negative since it favours the minority spin.", "The crystal's relaxation moved far from the starting structure.", "Spins are opposed in all of the Cr–Cr pairs at 2.97 Å and in none of the Fe3–Fe3 pairs at 3.00 Å.", "This is the lowest state found from 45 collinear starts. The list's distances and energies, per Cr or Fe atom, are from rougher runs with fewer k-points, on the structure relaxed from parallel spins. With the two compared states relaxed and with the full k-points, this state lies 13.8 meV per Cr or Fe atom below parallel spins. The list leaves out further states, from +27 up.", "In its magnetic order, a distortion shifts atoms by up to 0.04 Å, which is averaged out in the structure that is given.", "The ground state leaves out spin–orbit coupling, which is strong on Rh, and can change or remove the moments, and with them the order and any gap."]}}